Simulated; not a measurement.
{"property": "capture of carriers at a defect's level", "host": "α-quartz SiO₂", "formula": "SiO2", "space_group": "P3_221", "defect": "C on a site of Si next to Mg on a site of Si", "symbol": "C_Si–Mg_Si", "level": "(+2/+1)", "series": ["Capture at the levels of C_Si–Mg_Si in α-quartz SiO₂", "Capture at the (+2/+1) level of C_Si in α-quartz SiO₂, alone and with a neighbouring defect", "Capture at the (+2/+1) level of Mg_Si in α-quartz SiO₂, alone and with a neighbouring defect"], "method": "Every value is calculated by DFT, and not measured, in our plane-wave PAW DFT code. Each is under its method's name: the screened hybrid HSE06; DD-r²SCAN, which is r²SCAN with a share of 1/ε∞ = 0.417 of unscreened exact exchange; the middle-range hybrid HISS; or plain r²SCAN, whose gap is too narrow. The cell has 144 sites, on r²SCAN's lattice, with one mean-value k-point and smooth cutoffs centred on 510 eV (HSE06 and HISS) and 540 eV (DD-r²SCAN and r²SCAN). Each charge's start came from a search of many sites, shapes and spins in r²SCAN and HSE06, on an earlier build. HSE06 relaxed those starts. To find two states that a downhill path joins, one charge's structure is then given the other charge and relaxed. Each method relaxed both states at those spins, and followed each along the line through the minima, with closed shells kept unpolarised. Lower electronic states were searched for at both minima's structures, and not at the other points. The points take a looser SCF tolerance than the default, which moved a test's energy by under 0.2 meV. Where the carrier leaves its orbital on the defect, the difference of the two curves is extended as a straight line. Levels have Kumagai and Oba's correction (Phys. Rev. B 89, 195205), and count from that method's own band edges. The ions beyond the cell are added, as a second vibration that a point charge displaces, to the relaxation energies, Huang–Rhys factors, light, barriers and cross-sections. Cross-sections follow Alkauskas, Yan and Van de Walle (Phys. Rev. B 90, 075202), on each method's anharmonic curves. All take HSE06's electron–phonon coupling with the bands within 26 meV of the edge, uncorrected for the cell's charge, and a point charge's Sommerfeld factor at HSE06's harmonic mean mass. That analysis is by our own code. There is no spin–orbit coupling, dispersion term, vibrational entropy or narrowing of the gap by vibrations.", "lab_check": {"result": "This kind missed most of the marks that were set before it was compared with measurements. Only its levels passed. The figures are HSE06's, mostly for Si, Ge and GaN, and no gate oxide or silicon nitride was checked.", "levels": "Passed in HSE06 and DD-r²SCAN, and missed in the other two. 55 of 57 were found, and missed by 0.13 eV on average (10% of the gap), and by up to 0.67. DD-r²SCAN's missed by 0.13, HISS's by 0.18 and r²SCAN's by 0.28. Differences within a host missed by 0.14 eV, which is 90% of their mean size, though those over 0.2 eV had the right sign in 93% of pairs. The only three in oxides (Ga₂O₃ and ZnO) were all about 0.4 eV too shallow (34 to 71% of their depth). HSE06's gaps of GaN and AlN are 8% too narrow, and the other hybrids' 5 to 16% too wide. Oxides' gaps may be further off.", "relaxation_energies": "Missed. 20 were too large by 0.17 eV on average (53% of the measured mean), as an offset and not a factor, and the other hybrids' were larger still. In GaN about 0.07 eV of that comes from how the measured ones are defined. Changes within a host were good to 28%, and those over 0.1 eV had the right sign in 96% of pairs. Ten phonon energies were 37% too low, largely as they leave out the ions beyond the cell.", "light": "Missed. All 16 energies were too low, by 0.45 eV on average (17%; DD-r²SCAN's missed by 12% and HISS's by 11%) and by up to 1.3 in ZnO, though changes over 0.2 eV within a host all had the right sign. Ten widths in GaN were within 11% on average, but their order was unreliable.", "cross_sections": "Missed badly. 30 of 44 got a value. The 16 that release under three times their relaxation energy were off by a median factor of 10, and by up to 10⁵. The other 14 were off by a median factor of about 6,000, and by up to 10¹⁰ or more, nearly all too low, as were all 7 at attractive centres.", "barriers": "Missed. The cross-sections' own had a value for only 11, which missed by 0.02 eV on average, or as much as their size. Of the 16 classical barriers on the curves, 8 were under 0.1 eV, and the rest were 0.12 to 2.3 eV. So a high barrier or a small cross-section here doesn't show that the real capture is slow."}, "known_error": "A random sample, of 69 levels of 25 defects, was repeated in HSE06 in a cell about twice as large, at one k-point. In gaps over 2 eV the levels moved by 0.3% of the gap on average, the relaxation energies by 1.5% of their mean and the barriers by 5% of theirs. In narrower gaps those were 1.3%, 7% and 27%, the last mostly in a few cases. Cross-sections typically moved under twofold, but at worst by over 10⁵ (in Ge). By the later, fuller set of those repeats, about one in nine distances between the minima, and one in seven Huang–Rhys factors, moved by 10% or more. Searching 26 crossings in all coordinates changed their barriers by about 20% of their mean, and lowered 5 by over 0.1 eV. In a small cell, VASP's HSE06 repeated 172 sums of the two relaxation energies to 0.3% of their mean in the wider gaps, and to 0.5% in the narrower. In one more it ended in another electronic state, and was 55% higher. A barrier that rests on an extended curve is rough. Searching 61 defects again, with three times the random moves, found a lower state at 7 of their 183 stable charges (4%).", "definitions": "Q is the mass-weighted distance along the straight line from the higher charge's minimum (x = 0) to the lower's (x = 1). A charge's relaxation energy is its energy at the other's structure above its own minimum. Its phonon energy is from the cell's curvature along Q about that minimum, and its Huang–Rhys factor counts the phonons in its relaxation. A barrier on the curves is the least classical energy at which the two states meet, with the carrier at its band's edge. Tunnelling or a crossing off the line can make a real activation energy far lower, and a repulsive centre's field adds to it. Marcus's is (released − λ)²/4λ, for the mean relaxation energy λ, where the two are within twofold. A capture is inverted if it releases more than the final charge's relaxation energy. Light's energies are vertical ones, between the level and that band's edge. They're given where they lie in the gap and both charges keep the carrier on the defect, and don't show that it glows. A width is at half height, for a Gaussian. It takes one vibration along the line for all those in the cell, and so is narrower than they would give wherever soft and stiff ones both take part. A cross-section is for direct capture by many phonons alone, into one final structure, and is the coefficient over √(3kT/m), with the density-of-states mass. It leaves out capture through excited or hydrogen-like states, other vibrations, Auger capture and light, so a real one can be far larger. The carrier is taken to be in its band, though many oxides trap holes by themselves. A host's atom between the sites, with an empty site beside it, has sometimes just swung aside by about 1 Å, with its bonds whole. A small v is a vacancy.", "notes_with_values_in_HSE06_unless_they_name_another_method": ["Some of these results are doubtful; see the notes after them."], "band_gap_eV": {"HSE06": 7.82, "DD-r²SCAN": 10.58, "HISS": 8.97, "r²SCAN": 6.61}, "level_above_valence_band_eV": {"HSE06": 0.51, "DD-r²SCAN": 2.22, "HISS": 1.1, "r²SCAN": -0.25}, "distance_between_the_minima_u½Å": {"HSE06": 3.68, "DD-r²SCAN": 5.13, "HISS": 3.27, "r²SCAN": 3.46}, "longest_move_of_an_atom_Å": {"HSE06": 0.28, "DD-r²SCAN": 0.59, "HISS": 0.23, "r²SCAN": 0.3}, "part_of_each_relaxation_energy_from_ions_beyond_the_cell_eV": 0.33, "states": [{"charge": 2, "net_spin_μB": 2, "structure_in_HSE06": "One O lies between the sites, with 1 C at 1.30 Å and 1 O at 1.41 Å. One C lies 0.78 Å from a 4-fold site of Si, with 3 O at 1.25 to 1.30 Å. One Mg lies between the sites, with 5 O at 1.88 to 2.34 Å. A 4-fold site of Si is empty, 3.85 Å from the O, 3.53 Å from the C and 1.71 Å from the Mg. A 2-fold site of O is empty, 2.27 Å from the O, 2.24 Å from the C and 3.29 Å from the Mg. The two empty sites are 1.62 Å apart.", "relaxation_is_a_rough_one_from_an_extended_curve_in": "r²SCAN", "relaxation_energy_eV": {"HSE06": 1.09, "DD-r²SCAN": 1.6, "HISS": 1.48, "r²SCAN": 0.81}, "phonon_energy_meV": {"HSE06": 27, "DD-r²SCAN": 31, "HISS": 31, "r²SCAN": 22}, "Huang_Rhys_factor": {"HSE06": 31.0, "DD-r²SCAN": 43.0, "HISS": 40.0, "r²SCAN": 24.0}}, {"charge": 1, "net_spin_μB": 1, "structure_in_HSE06": "One O lies 0.98 Å from a 4-fold site of Si, with 1 C at 1.31 Å and 1 O at 1.41 Å. One C lies 0.77 Å from a 4-fold site of Si, with 3 O at 1.25 to 1.31 Å. One Mg lies between the sites, with 4 O at 1.84 to 2.18 Å. A 4-fold site of Si is empty, 3.76 Å from the O, 3.51 Å from the C and 1.51 Å from the Mg. A 2-fold site of O is empty, 2.17 Å from the O, 2.22 Å from the C and 3.09 Å from the Mg. The two empty sites are 1.62 Å apart.", "relaxation_energy_eV": {"HSE06": 1.47, "DD-r²SCAN": 1.91, "HISS": 1.69, "r²SCAN": 1.08}, "phonon_energy_meV": {"HSE06": 28, "DD-r²SCAN": 30, "HISS": 33, "r²SCAN": 24}, "Huang_Rhys_factor": {"HSE06": 43.0, "DD-r²SCAN": 56.0, "HISS": 43.0, "r²SCAN": 34.0}}], "electron_capture": {"reaction": "C_Si–Mg_Si(+2) + e⁻ → C_Si–Mg_Si(+1)", "centre": "attractive", "energy_released_eV": {"HSE06": 7.31, "DD-r²SCAN": 8.36, "HISS": 7.87, "r²SCAN": 6.85}, "barrier_rests_on_an_extended_curve_in": "HSE06, DD-r²SCAN, HISS and r²SCAN", "barrier_on_the_curves_eV": {"HSE06": "over 2.5", "DD-r²SCAN": "over 2.5", "HISS": "over 2.5", "r²SCAN": "over 2.5"}, "Marcus's_barrier_eV": {"HSE06": "over 2.5", "DD-r²SCAN": "over 2.5", "HISS": "over 2.5", "r²SCAN": "over 2.5"}, "emitted_light_eV": {"HSE06": 5.84, "DD-r²SCAN": 6.45, "HISS": 6.18, "r²SCAN": 5.77}, "its_width_at_0_K_eV": {"HSE06": 0.59, "HISS": 0.68, "r²SCAN": 0.57}, "absorbed_light_that_frees_the_carrier_eV": {"DD-r²SCAN": 9.96}, "doubts_on_the_cross_section": "In HSE06 the capture releases over three times its relaxation energy, where one vibration gives far too little, and other routes usually take over. An attractive centre often captures much faster through its hydrogen-like states.", "direct_multiphonon_cross_section_at_300_K_cm²": {"HSE06": "under 1e-24", "DD-r²SCAN": "under 1e-24", "HISS": "under 1e-24", "r²SCAN": "under 1e-24"}, "in_HSE06": {"coupling_eV_per_u½Å": 0.022, "coupling_taken_at": "C_Si–Mg_Si(+2)", "Sommerfeld_factor_at_300_K": 51.0}}, "hole_capture": {"reaction": "C_Si–Mg_Si(+1) + h⁺ → C_Si–Mg_Si(+2)", "centre": "repulsive", "energy_released_eV": {"HSE06": 0.51, "DD-r²SCAN": 2.22, "HISS": 1.1, "r²SCAN": -0.25}, "barrier_rests_on_an_extended_curve_in": "HISS", "barrier_on_the_curves_eV": {"HISS": 0.04}, "Marcus's_barrier_eV": {"HSE06": 0.11, "DD-r²SCAN": 0.03, "HISS": 0.04, "r²SCAN": 0.38}, "emitted_light_eV": {"DD-r²SCAN": 0.62}, "absorbed_light_that_frees_the_carrier_eV": {"HSE06": 1.98, "DD-r²SCAN": 4.13, "HISS": 2.79, "r²SCAN": 0.84}, "doubts_on_the_cross_section": "A point charge overstates the repulsion of so heavy or weakly screened a carrier.", "direct_multiphonon_cross_section_at_300_K_cm²": {"HSE06": "under 1e-24", "DD-r²SCAN": "under 1e-24", "HISS": "under 1e-24", "r²SCAN": "under 1e-24"}, "in_HSE06": {"coupling_eV_per_u½Å": 0.009, "coupling_taken_at": "C_Si–Mg_Si(+2)", "Sommerfeld_factor_at_300_K": 4.2e-10}}, "agreement_between_methods": {"the_level_lies": {"in the gap's lower half": "HSE06, DD-r²SCAN and HISS", "outside the gap": "r²SCAN"}, "the_lower_barrier_on_the_curves_is": {"the hole's": "HSE06, DD-r²SCAN, HISS and r²SCAN"}, "the_electron's_capture_is": {"inverted": "HSE06, DD-r²SCAN, HISS and r²SCAN"}, "the_hole's_capture_is": {"not inverted": "HSE06, HISS and r²SCAN", "inverted": "DD-r²SCAN"}, "range_of_λ_among_the_hybrids_as_percent_of_its_mean": 31}, "atoms_in_HSE06": {"orbital_that_takes_the_carrier": "By Löwdin's projections at x = 0.5 and one k-point, which can make like atoms differ, it has 70% on O7 (mostly p), 7% on O10 (mostly p) and 7% on O6 (mostly p), and 2% on the half of the atoms that is furthest from the defect.", "bonds_and_near_distances_that_change_most_Å_from_+2_to_+1": ["O5–O7 2.75 → 3.02", "O9–Mg1 2.337 → 2.595", "O6–O7 2.96 → 3.13", "O7–Mg1 2.006 → 1.836", "Si1–O7 1.686 → 1.563", "O8–Mg1 2.075 → 2.176", "O5–Mg1 1.946 → 1.992", "Si1–O10 1.585 → 1.628"], "columns": "atom | place at x = 0, in Å from the defect's middle | move to x = 1, in Å | moments at x = 0 and 1, in μB | Bader charges likewise", "nearest_atoms": ["O1 | -1.53 0.70 -1.75 | 0.08 0.00 0.04 | 0.00 0.00 | -0.66 -0.66", "C1 | -1.80 -0.33 -1.01 | 0.01 -0.01 0.00 | 0.00 0.00 | 2.46 2.46", "Mg1 | 2.14 -0.93 1.95 | -0.17 0.10 -0.10 | 0.02 0.01 | 1.77 1.76", "O2 | -1.38 -1.41 -1.47 | -0.03 -0.02 -0.03 | 0.00 0.00 | -1.39 -1.39", "O3 | -2.39 -0.27 0.10 | -0.01 -0.01 -0.01 | 0.00 0.00 | -1.40 -1.40", "O4 | -2.20 1.87 -1.34 | 0.08 0.00 0.03 | 0.00 0.00 | -0.72 -0.72", "O5 | 1.51 0.90 2.16 | -0.09 0.17 -0.04 | 0.45 0.61 | -1.27 -1.12", "O6 | 2.58 -0.22 0.27 | 0.17 0.19 0.12 | 0.46 0.28 | -1.26 -1.43", "O7 | 0.25 -1.48 1.59 | 0.14 -0.23 0.00 | 0.82 0.00 | -0.92 -1.66", "O8 | 3.64 -0.77 3.38 | -0.07 0.00 -0.05 | 0.00 0.00 | -1.70 -1.69", "O9 | 3.52 -2.81 2.01 | 0.04 -0.06 -0.03 | 0.00 0.00 | -1.69 -1.69", "Si1 | -0.62 -2.10 2.89 | 0.09 -0.02 -0.11 | 0.03 0.00 | 3.33 3.33", "O10 | -1.41 -0.85 3.44 | -0.02 -0.06 -0.07 | 0.05 0.00 | -1.64 -1.68", "O11 | 3.65 -0.79 -1.99 | -0.01 0.01 0.04 | 0.03 0.02 | -1.65 -1.67"]}, "curves_in_HSE06": {"columns": "x | Q in u½Å | the cell's energy in eV above its own minimum, of C_Si–Mg_Si(+2) | of C_Si–Mg_Si(+1). Brackets mark a point that the curve leaves out, as one charge's electrons are changing their state there or before it, and a dash one that wasn't obtained.", "points": ["-1.46 | -5.35 | 2.604 | –", "-1.08 | -3.95 | 1.404 | –", "-0.71 | -2.61 | 0.605 | (2.681)", "-0.36 | -1.31 | 0.150 | 1.860", "0.00 | 0.00 | 0.000 | 1.134", "0.25 | 0.92 | 0.070 | 0.680", "0.50 | 1.84 | 0.263 | 0.311", "0.75 | 2.76 | 0.505 | 0.078", "1.00 | 3.68 | 0.754 | 0.000", "1.33 | 4.90 | (1.124) | 0.141", "1.69 | 6.21 | (1.668) | 0.598", "2.06 | 7.57 | – | 1.397", "2.45 | 9.00 | – | 2.598"]}, "host_crystal": {"primitive_cell_Å": ["4.9192 0.0000 0.0000", "-2.4596 4.2602 0.0000", "0.0000 0.0000 5.4160"], "supercell_matrix": [[-2, 1, 0], [-2, -3, 0], [2, 1, 2]], "nearest_image_Å": 13, "means_over_directions_in_r²SCAN": {"optical_permittivity": 2.4, "static_permittivity": 4.5, "mean_longitudinal_optical_phonon_meV": 124}, "masses_of_one_band_and_valley_in_HSE06": {"electron": {"density_of_states": 0.49, "harmonic_mean": 0.49}, "hole": {"density_of_states": 4.2, "harmonic_mean": 3.0}}}, "notes_on_the_results": {"notes_with_values_in_HSE06_unless_they_name_another_method": ["In C_Si–Mg_Si(+2), Mg has left its site.", "The search for starts, in HSE06 or r²SCAN, met a state well under its own lowest C_Si–Mg_Si(+2), at this charge or another, in which the host had rearranged further or another defect had formed. That state wasn't taken as a start.", "In C_Si–Mg_Si(+1), Mg has left its site.", "The search for starts, in HSE06 or r²SCAN, met a state well under its own lowest C_Si–Mg_Si(+1), at this charge or another, in which the host had rearranged further or another defect had formed. That state wasn't taken as a start.", "In DD-r²SCAN the charge correction of C_Si–Mg_Si(+2) is large or fits poorly, so the level is less sure.", "In DD-r²SCAN the curves leave out one or more points at or between the minima, from where the energy or slope breaks from their trend, so barriers beyond that are less sure.", "In HISS the carrier changes its orbital on the defect between the minima. The curves keep to one orbital, so barriers beyond that change are less sure.", "In r²SCAN the level lies outside the gap, so one of the two charges would give up its carrier to a band.", "A level that involves a strongly relaxed state can depend on the cell. "]}, "run_times": ["HSE06 relaxation and search for lower electronic states in our DFT code, 3 runs (144 atoms): 26 to 43 s each on one H100.", "HSE06 in our DFT code: both charges' relaxations, the points of both curves, and the searches for lower electronic states (144 atoms): 236 s on one H100.", "HSE06 relaxation of the perfect supercell, and band edges in the primitive cell, in our DFT code (144 atoms): 15 s on one H200.", "HSE06 electron–phonon couplings with the band edges in our DFT code (144 atoms): 95 s on one H100.", "DD-r²SCAN in our DFT code: both charges' relaxations, the points of both curves, and the searches for lower electronic states (144 atoms): 345 s on one H100.", "DD-r²SCAN relaxation of the perfect supercell, and band edges in the primitive cell, in our DFT code (144 atoms): 14 s on one H200.", "HISS in our DFT code: both charges' relaxations, the points of both curves, and the searches for lower electronic states (144 atoms): 268 s on one H100.", "HISS relaxation of the perfect supercell, and band edges in the primitive cell, in our DFT code (144 atoms): 24 s on one H200.", "r²SCAN in our DFT code: both charges' relaxations, the points of both curves, and the searches for lower electronic states (144 atoms): 873 s on 32 vCPUs (AMD EPYC 9755).", "r²SCAN relaxation of the perfect supercell, and band edges in the primitive cell, in our DFT code (144 atoms): 10 s on 32 vCPUs (AMD EPYC)."]}